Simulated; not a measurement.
{"material": "amorphous SiO₂/largely crystalline HfO₂ with an oxide layer of 75% Th and 25% Sr", "family": "dipole layers between amorphous silica and largely crystalline hafnia", "design": {"dopant": "Sr", "codopant": "Th", "share": 75}, "added_cations_1e14_per_cm2": {"Sr": 1.81, "Th": 5.44}, "method": "Learned potentials made this structure. NEP89 quenched the two films, and PET-MAD relaxed them, and then, with every mass set to 25 u, melted the middle of the stack at 5000 K, held it at 3200 K for 4.5 ps, cooled it to 1400 K in 9 ps and then to 100 K, and relaxed it. r²SCAN at 500 eV (PAW, Γ point, dipole correction) then relaxed it for up to 12 steps, towards 0.12 eV/Å. Atoms tagged 0 stayed where the potentials put them, and those tagged 2 moved as one body. The undoped stacks' and crystalline oxides' values were calculated beforehand in the DFT code, with the same PAW files. A threshold shift is the vacuum step of a blank, which is the same stack with a layer of HfO₂, less this stack's.", "check_against_measurements": "This method missed its check: for six elements, differences between mean shifts were 0.32 V off, where 0.25 was allowed and predicting no change gives 0.44. That supports a large change's direction, and not its size. The other quantities are unchecked. Measured with Sr alone, in other stacks: the most negative of five caps of unknown dose (Kirsch et al., Applied Physics Letters, 2008), whose shifts were 0.25 to 0.6 V in size (Sivasubramani et al., VLSI Symposium 2007). No measured shift was compared for Th.", "limits": "There is no silicon channel, gate metal or fixed charge, and the layer was put at the interface by hand. The potentials have no explicit long-range electrostatics. PET-MAD's energies favour large dipoles more than r²SCAN's do, so it probably exaggerates differences between layers. The slab's free faces can set its gap. The melt's height is fixed by an assumed volume for each oxide, which the added thickness mostly repeats.", "note": "This is one small glass. Its step scatters from glass to glass by 0.6 to 1.2 V, depending on the layer, so only the mean of many is a prediction. A state's shares are as the DFT code divides it among the atoms, and another division would give other shares.", "zero_of_the_shifts": "The blank only adds HfO₂ to HfO₂, which should shift nothing, yet its vacuum step lies 0.26 ± 0.05 V from that of the stack with no layer, for an unknown cause. So the zero of these shifts is unsure by about that much, and those from the blank were mostly more negative than the measured ones.", "threshold_shift_of_all_cells_V": {"mean": -0.555, "standard_error": 0.072, "cells": 128, "mean_from_the_stack_with_no_layer": -0.291}, "r2SCAN": {"vacuum_step_hafnia_less_silica_eV": -0.038, "slab_gap_eV": 3.992, "highest_filled_state_shares": {"O": 0.95, "Si": 0.0, "Hf": 0.04, "Th": 0.0, "Sr": 0.0}, "lowest_empty_state_shares": {"O": 0.65, "Si": 0.31, "Hf": 0.0, "Th": 0.02, "Sr": 0.02}, "threshold_shift_V": -0.969, "largest_force_left_eV_per_angstrom": 0.041, "dopants": {"Sr": {"effective_coordination_number": 5.68, "oxygen_bond_angstrom": 2.561, "share_of_its_oxygens_on_Si": 0.91, "share_of_its_oxygens_on_Hf": 0.09}, "Th": {"effective_coordination_number": 5.81, "oxygen_bond_angstrom": 2.354, "share_of_its_oxygens_on_Si": 0.6, "share_of_its_oxygens_on_Hf": 0.53}}, "Si_O_Si_bridges": 36, "oxygens_on_one_Si": 23, "O_O_bonds": 0}, "structure_from_the_learned_potentials": {"cell_angstrom": [10.5, 10.5, 30.0], "elements": "O Si O Si O O O O O O Si O Si O O O O Si O Si O O O Si O O Si O O O O Si Si Si O O Si O Si O O O O O O O Si Si Si O Si O Si Si O Si O O O O Si O Si Si O O O O O O Si O O Hf O O Hf Hf Hf Hf O Hf O O Hf O Hf Hf Hf Hf O Hf O O O Hf O O Hf Hf O O O O O O O O O O O Hf Hf O O O O O Hf O Hf Hf O Hf Hf O O O Hf O O O O O O O Hf O O O O O O O Th Th Th O O Sr Sr O Th O O O O O O O Th O O O Th O", "tags": "0111001110100100101001000110011000001110001100011101000001111011111110112112122221121222211112211221122221221212112122212112111222211211111212111111111111111111111111", "positions_angstrom": [[3.092, 1.121, 7.758], [2.165, 8.467, 13.521], [4.856, 6.626, 10.191], [5.328, 8.168, 10.564], [2.183, 6.984, 5.966], [3.866, 6.94, 8.007], [1.919, 2.406, 9.506], [10.486, 6.473, 10.855], [6.921, 10.001, 12.814], [9.058, 6.115, 8.676], [2.871, 10.109, 11.203], [5.565, 9.463, 7.599], [1.804, 0.98, 8.723], [0.537, 4.507, 9.138], [3.583, 2.873, 5.943], [0.832, 9.074, 6.605], [1.267, 3.769, 11.628], [8.568, 6.41, 7.165], [1.983, 10.36, 9.847], [7.041, 9.083, 8.161], [3.903, 4.361, 8.24], [2.888, 9.521, 14.524], [1.005, 6.893, 8.278], [4.42, 4.039, 6.726], [9.868, 6.897, 6.276], [9.355, 4.576, 13.068], [9.479, 3.56, 17.328], [9.535, 0.22, 5.597], [8.294, 2.97, 8.226], [3.277, 0.817, 12.169], [4.19, 9.275, 10.615], [8.001, 0.454, 6.129], [0.483, 0.132, 6.331], [3.167, 1.306, 6.152], [6.786, 10.088, 5.392], [8.024, 4.979, 6.542], [7.169, 0.914, 13.654], [8.681, 3.43, 10.826], [1.686, 3.864, 10.099], [7.524, 7.674, 7.407], [7.779, 2.079, 5.951], [0.487, 0.898, 7.778], [6.704, 8.641, 9.725], [6.765, 4.869, 9.489], [7.997, 10.326, 7.659], [5.934, 3.531, 6.933], [3.774, 6.914, 6.362], [7.878, 3.816, 9.533], [6.496, 8.559, 13.457], [1.921, 9.1, 12.053], [7.532, 3.424, 6.875], [7.95, 2.13, 12.895], [3.947, 5.738, 9.114], [5.308, 9.598, 6.002], [4.627, 8.132, 5.651], [0.841, 7.464, 6.754], [4.285, 0.281, 5.585], [5.673, 5.461, 15.078], [9.531, 7.765, 16.172], [0.698, 8.074, 14.179], [5.03, 4.601, 16.3], [4.343, 5.45, 5.898], [0.087, 6.051, 9.311], [8.162, 3.659, 12.438], [6.868, 4.586, 12.377], [7.5, 6.591, 19.023], [2.002, 2.209, 15.998], [2.841, 5.128, 10.209], [5.407, 8.533, 14.632], [1.712, 0.873, 5.52], [0.547, 7.43, 15.707], [7.012, 1.372, 17.203], [3.785, 3.137, 22.602], [6.467, 8.455, 19.205], [5.055, 5.106, 20.269], [8.985, 8.383, 24.556], [1.122, 8.343, 18.953], [10.282, 3.132, 24.184], [2.371, 8.384, 23.084], [5.034, 3.132, 24.186], [6.506, 10.132, 22.794], [9.078, 10.155, 20.523], [10.324, 6.619, 18.808], [9.034, 6.631, 22.599], [3.802, 9.987, 20.439], [8.985, 1.385, 24.556], [10.282, 6.632, 24.184], [10.283, 10.131, 24.185], [7.619, 1.382, 23.081], [9.058, 6.689, 20.443], [2.513, 8.396, 20.884], [6.746, 4.55, 19.351], [2.631, 4.855, 20.86], [9.034, 10.131, 22.599], [3.736, 8.385, 24.56], [1.093, 5.081, 19.363], [2.572, 9.87, 18.774], [3.736, 4.889, 24.56], [2.37, 4.885, 23.085], [3.879, 6.77, 20.356], [4.697, 7.557, 18.483], [0.926, 4.882, 24.607], [3.736, 1.386, 24.559], [8.986, 4.884, 24.557], [1.257, 6.634, 22.796], [8.17, 0.414, 14.795], [9.036, 3.133, 22.598], [6.179, 8.382, 24.604], [3.057, 1.368, 20.895], [6.507, 3.132, 22.796], [3.335, 2.666, 18.543], [5.033, 10.132, 24.186], [3.885, 3.221, 20.395], [7.915, 9.875, 18.945], [6.178, 1.382, 24.607], [5.112, 8.385, 20.786], [1.257, 3.133, 22.797], [1.257, 10.134, 22.796], [7.62, 4.882, 23.081], [8.074, 1.457, 21.0], [2.369, 1.384, 23.085], [2.046, 4.227, 15.958], [7.782, 8.34, 20.964], [7.619, 8.383, 23.081], [5.228, 1.597, 17.78], [2.565, 4.113, 14.04], [3.569, 5.262, 16.648], [3.785, 10.134, 22.601], [5.033, 6.632, 24.185], [6.506, 6.632, 22.794], [3.786, 6.635, 22.6], [5.718, 2.768, 19.51], [0.801, 5.821, 15.321], [0.928, 8.383, 24.608], [0.929, 3.092, 19.721], [10.456, 1.044, 20.222], [9.562, 2.921, 20.61], [10.302, 8.476, 20.496], [0.043, 9.883, 18.059], [0.928, 1.382, 24.608], [10.283, 5.015, 20.831], [6.178, 4.881, 24.606], [0.553, 4.182, 17.475], [5.214, 10.372, 19.018], [8.567, 10.34, 16.825], [3.561, 1.367, 14.429], [4.132, 8.631, 16.537], [4.76, 3.01, 16.128], [8.712, 4.54, 16.329], [4.705, 5.468, 12.874], [8.028, 6.538, 11.436], [9.794, 1.979, 17.119], [0.941, 5.474, 12.921], [6.72, 8.438, 17.038], [7.824, 4.866, 20.997], [2.361, 6.634, 19.022], [5.878, 7.802, 12.069], [6.134, 4.912, 17.449], [1.68, 7.981, 16.74], [4.196, 0.338, 16.48], [1.358, 1.374, 18.276], [8.714, 3.636, 18.816], [7.68, 7.512, 13.835], [5.686, 1.422, 14.027], [7.612, 6.504, 16.04], [2.814, 6.993, 13.267]]}, "structure_after_r2SCAN": {"cell_angstrom": [10.5, 10.5, 30.0], "elements": "O Si O Si O O O O O O Si O Si O O O O Si O Si O O O Si O O Si O O O O Si Si Si O O Si O Si O O O O O O O Si Si Si O Si O Si Si O Si O O O O Si O Si Si O O O O O O Si O O Hf O O Hf Hf Hf Hf O Hf O O Hf O Hf Hf Hf Hf O Hf O O O Hf O O Hf Hf O O O O O O O O O O O Hf Hf O O O O O Hf O Hf Hf O Hf Hf O O O Hf O O O O O O O Hf O O O O O O O Th Th Th O O Sr Sr O Th O O O O O O O Th O O O Th O", "tags": "0111001110100100101001000110011000001110001100011101000001111011111110112112122221121222211112211221122221221212112122212112111222211211111212111111111111111111111111", "positions_angstrom": [[3.092, 1.121, 7.758], [2.252, 8.388, 13.464], [4.89, 6.583, 10.169], [5.368, 8.114, 10.57], [2.183, 6.984, 5.966], [3.866, 6.94, 8.007], [1.922, 2.407, 9.474], [10.505, 6.432, 10.855], [6.99, 9.888, 12.732], [9.058, 6.115, 8.676], [2.897, 10.049, 11.165], [5.565, 9.463, 7.599], [1.804, 0.98, 8.723], [0.533, 4.499, 9.105], [3.583, 2.873, 5.943], [0.832, 9.074, 6.605], [1.272, 3.715, 11.596], [8.568, 6.41, 7.165], [2.002, 10.333, 9.815], [7.041, 9.083, 8.161], [3.903, 4.361, 8.24], [2.973, 9.441, 14.458], [1.005, 6.893, 8.278], [4.42, 4.039, 6.726], [9.868, 6.897, 6.276], [9.411, 4.492, 13.065], [9.592, 3.479, 17.265], [9.535, 0.22, 5.597], [8.294, 2.97, 8.226], [3.312, 0.768, 12.105], [4.217, 9.209, 10.596], [8.001, 0.454, 6.129], [0.483, 0.132, 6.331], [3.167, 1.306, 6.152], [6.786, 10.088, 5.392], [8.024, 4.979, 6.542], [7.264, 0.792, 13.583], [8.755, 3.391, 10.81], [1.678, 3.858, 10.074], [7.524, 7.674, 7.407], [7.779, 2.079, 5.951], [0.487, 0.898, 7.778], [6.718, 8.632, 9.714], [6.782, 4.828, 9.526], [7.997, 10.326, 7.659], [5.934, 3.531, 6.933], [3.774, 6.914, 6.362], [7.898, 3.78, 9.556], [6.571, 8.468, 13.43], [1.953, 9.032, 12.008], [7.532, 3.424, 6.875], [8.077, 1.986, 12.815], [3.947, 5.738, 9.114], [5.308, 9.598, 6.002], [4.627, 8.132, 5.651], [0.841, 7.464, 6.754], [4.285, 0.281, 5.585], [5.751, 5.425, 15.056], [9.644, 7.651, 16.13], [0.791, 7.974, 14.132], [5.119, 4.544, 16.266], [4.343, 5.45, 5.898], [0.087, 6.04, 9.307], [8.243, 3.542, 12.44], [6.918, 4.426, 12.385], [7.643, 6.51, 18.942], [2.094, 2.118, 15.922], [2.823, 5.127, 10.182], [5.496, 8.477, 14.61], [1.712, 0.873, 5.52], [0.655, 7.334, 15.666], [7.118, 1.35, 17.123], [3.96, 3.078, 22.536], [6.621, 8.383, 19.161], [5.196, 5.038, 20.21], [9.16, 8.324, 24.491], [1.236, 8.275, 18.88], [10.457, 3.073, 24.119], [2.546, 8.326, 23.018], [5.209, 3.074, 24.12], [6.681, 10.074, 22.729], [9.225, 10.1, 20.463], [10.454, 6.542, 18.735], [9.209, 6.573, 22.533], [3.939, 9.915, 20.366], [9.16, 1.326, 24.491], [10.457, 6.573, 24.119], [10.458, 10.072, 24.12], [7.794, 1.324, 23.015], [9.202, 6.61, 20.372], [2.663, 8.342, 20.827], [6.876, 4.468, 19.302], [2.775, 4.794, 20.788], [9.209, 10.072, 22.534], [3.911, 8.326, 24.494], [1.234, 5.013, 19.292], [2.717, 9.769, 18.68], [3.911, 4.83, 24.495], [2.545, 4.827, 23.019], [4.018, 6.701, 20.289], [4.852, 7.452, 18.438], [1.101, 4.824, 24.541], [3.911, 1.327, 24.493], [9.16, 4.825, 24.492], [1.432, 6.576, 22.73], [8.255, 0.256, 14.716], [9.211, 3.074, 22.532], [6.354, 8.323, 24.539], [3.204, 1.296, 20.816], [6.682, 3.073, 22.73], [3.467, 2.608, 18.471], [5.208, 10.073, 24.12], [4.024, 3.157, 20.329], [8.024, 9.844, 18.907], [6.353, 1.323, 24.542], [5.258, 8.331, 20.721], [1.431, 3.074, 22.732], [1.432, 10.076, 22.731], [7.795, 4.824, 23.015], [8.232, 1.401, 20.935], [2.544, 1.325, 23.019], [2.172, 4.132, 15.906], [7.931, 8.27, 20.894], [7.794, 8.324, 23.016], [5.34, 1.535, 17.719], [2.67, 4.064, 13.983], [3.657, 5.201, 16.625], [3.96, 10.075, 22.535], [5.208, 6.573, 24.119], [6.681, 6.573, 22.728], [3.96, 6.576, 22.535], [5.846, 2.686, 19.46], [0.916, 5.731, 15.291], [1.102, 8.324, 24.543], [1.075, 3.022, 19.644], [10.606, 0.969, 20.144], [9.722, 2.856, 20.546], [10.436, 8.406, 20.42], [0.175, 9.821, 17.97], [1.102, 1.323, 24.543], [10.439, 4.95, 20.762], [6.353, 4.822, 24.541], [0.671, 4.094, 17.403], [5.325, 10.285, 18.905], [8.653, 10.285, 16.786], [3.658, 1.277, 14.371], [4.24, 8.579, 16.555], [4.837, 2.964, 16.055], [8.807, 4.448, 16.269], [4.759, 5.328, 12.865], [8.072, 6.418, 11.493], [9.907, 1.897, 17.048], [1.002, 5.412, 12.911], [6.856, 8.388, 16.996], [7.979, 4.799, 20.928], [2.488, 6.581, 18.972], [5.928, 7.704, 12.054], [6.234, 4.82, 17.411], [1.801, 7.888, 16.672], [4.282, 0.293, 16.41], [1.501, 1.301, 18.192], [8.851, 3.561, 18.758], [7.758, 7.423, 13.798], [5.794, 1.336, 13.95], [7.695, 6.432, 16.039], [2.899, 6.921, 13.187]]}, "run_times": ["melt and quench of 2 cells with the learned potential PET-MAD, 64 runs (166 atoms): 2,112 to 5,669 s each on 4 vCPUs (AMD EPYC, Intel Xeon).", "r²SCAN relaxation, 128 runs (166 atoms): 172 to 1,540 s each on 16 vCPUs (AMD EPYC, Intel Xeon).", "HSE06 single point, 4 runs (166 atoms): 456 to 964 s each on 16 vCPUs (AMD EPYC, Intel Xeon)."]}